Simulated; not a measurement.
{"about": "The threshold displacement energy is the least kinetic energy that one atom of a crystal has to be given for a defect to be left behind. It decides which ions and electrons damage the crystal in plasma etching, ion implantation and electron microscopy, and it depends strongly on the direction of the kick.", "case": "Si, bonded to 4 N, in Si3N4 (β-Si₃N₄ structure), kicked in one direction (about 3° off [1 1 −2 0], 25° from pointing at a bonded neighbour)", "series": ["Displacing Si, bonded to 4 N, in Si3N4 (β-Si₃N₄ structure), as the kick's direction (indexed in hexagonal axes) changes", "Displacing an atom A, bonded to 4 X, in crystals A3X4 of the β-Si₃N₄ structure, with the kick's direction fixed (about 3° off [1 1 −2 0], 25° from pointing at a bonded neighbour), as the crystal changes"], "method": "Born–Oppenheimer molecular dynamics in r²SCAN, in VASP (plane waves to 400 eV, the PAW files Si_GW, N_GW_new, the Γ point alone, no spin, and Gaussian smearing of 0.1 eV), in a cell of 182 atoms at the lattice constants of r²SCAN. One atom of the relaxed crystal is given the kick, and our own velocity Verlet integrator moves the atoms on VASP's forces. Friction on the half of the atoms that lie farthest from the kick stands in for the rest of the crystal. A trajectory ends once every atom is back on a site of its own element, though not necessarily its first one, or once the damage has stopped changing. What is left is then relaxed, and counts as damage if an atom is still out of place and the cell lies over 0.5 eV above the perfect one. The kick is raised in strides of 20%, or more while no atom gets far, and the first stride that leaves damage is halved. Where an atom first went over 1.8 bonds and came back, at under two thirds of the threshold, the kicks 9.5% on either side are tried too.", "limits": "The nuclei are classical and start at rest, with no thermal or zero-point motion, which would blur the threshold. The electrons stay in their lowest state without spin, so excited states and doping play no part. The cell as a whole is neutral, though a vacancy and an interstitial in it can take opposite charges. Damage counts as lasting if it's still there at the end, however small the barrier to its healing, so much of it may not survive at room temperature. A stronger kick doesn't always leave more damage, and a narrow window of damage can be missed between the kicks that were tried, or below them.", "tests_of_the_method": "The cell's size, the friction and the rules for ending a trajectory were tested without DFT, on 180 thresholds in eight classical models of Si, diamond, SiC, GaN, CdTe, quartz and MgO, against longer runs in cells of about 4,000 atoms with no friction, and with the damage relaxed in both. Of the thresholds for any damage, 60% were the same and 86% within 20%, but 8% differed by over a factor of 1.5, and those for a vacancy and an interstitial did about as well. In the same models a search in steps of 9.5% found a lower window of damage in a tenth of the cases, a median 30% lower. The PAW files' errors at short range are from two free atoms' energy in r²SCAN, in VASP at 400 eV, less that with all electrons, in PySCF. Of 24 relaxed vacancy–interstitial pairs that were drawn at random (in Al2O3, AlN, GaAs, Ge, MgO, Si3N4, SiC, SiGe, SiO2), and run for 0.5 ps at about 250 K, 24 lasted. ", "lab_check": "In crystals of this sort these thresholds haven't been checked against measurements. In oxides, the same method's least thresholds for O came out 60% and 72% under two measured ones.", "crystal_in_r²SCAN": {"name": "Si3N4 (β-Si₃N₄ structure)", "axes_in_which_directions_are_indexed_Å": {"a": [7.602, 0.0, 0.0], "b": [-3.801, 6.584, 0.0], "c": [0.0, 0.0, 2.905]}, "volume_per_atom_Å³": 10.39, "masses_Da": {"Si": 28.08, "N": 14.01}, "shortest_distance_between_the_supercell's_images_Å": 13.2, "the_struck_atom's_bonds_Å": {"N": [1.73, 1.73, 1.74, 1.74]}, "the_struck_atom's_Bader_charge": 3.08, "mean_Bader_charges": {"Si": 3.08, "N": -2.31}}, "direction": {"name": "about 3° off [1 1 −2 0], 25° from pointing at a bonded neighbour", "unit_vector": [0.51, 0.859, -0.051], "atoms_near_its_line": [{"element": "N", "ahead_Å": 0.23, "aside_Å": 1.71}, {"element": "N", "ahead_Å": 1.57, "aside_Å": 0.73}, {"element": "N", "ahead_Å": 4.08, "aside_Å": 1.35}, {"element": "Si", "ahead_Å": 4.31, "aside_Å": 1.71}]}, "threshold_displacement_energy_in_r²SCAN": {"for_any_lasting_damage": {"eV": 37.4, "between_eV": [35.7, 39.1]}, "for_a_vacancy_and_an_interstitial": {"eV": 37.4, "between_eV": [35.7, 39.1]}, "about": "Each is the middle of the two kicks that it lies between. The second needs an empty site: one that is left over when as many sites as possible are each given an atom of their own, within 0.8 of their shortest bond, or 0.65 for an atom of another element that has a nearer site. The second is usually sought up to three times the first, or 153 eV. The first also counts switched bonds and swapped atoms, if they cost over 0.5 eV. Either counts damage among any of the crystal's elements, and not only the struck one."}, "kicks_tried_in_r²SCAN": [{"kick_eV": 11.9, "outcome": "no damage: the crystal healed", "farthest_move_of_the_struck_atom_Å": 0.86, "most_kinetic_energy_of_another_atom_eV": 3.7, "fs": 67, "steps": 28, "drift_in_energy_as_percent_of_the_kick": 0.3}, {"kick_eV": 17.2, "outcome": "no damage: the crystal healed", "farthest_move_of_the_struck_atom_Å": 1.18, "most_kinetic_energy_of_another_atom_eV": 5.6, "fs": 78, "steps": 38, "drift_in_energy_as_percent_of_the_kick": 0.2}, {"kick_eV": 20.6, "outcome": "no damage: the crystal healed", "farthest_move_of_the_struck_atom_Å": 1.46, "most_kinetic_energy_of_another_atom_eV": 6.8, "fs": 109, "steps": 51, "drift_in_energy_as_percent_of_the_kick": 0.4}, {"kick_eV": 24.8, "outcome": "no damage: the crystal healed", "farthest_move_of_the_struck_atom_Å": 1.88, "most_kinetic_energy_of_another_atom_eV": 8.4, "fs": 136, "steps": 63, "drift_in_energy_as_percent_of_the_kick": 0.7}, {"kick_eV": 29.7, "outcome": "no damage: the crystal healed", "farthest_move_of_the_struck_atom_Å": 2.15, "most_kinetic_energy_of_another_atom_eV": 10.1, "fs": 141, "steps": 74, "drift_in_energy_as_percent_of_the_kick": 1.0}, {"kick_eV": 35.7, "outcome": "no damage: the crystal healed", "farthest_move_of_the_struck_atom_Å": 2.42, "most_kinetic_energy_of_another_atom_eV": 12.3, "fs": 254, "steps": 120, "drift_in_energy_as_percent_of_the_kick": 0.4}, {"kick_eV": 39.1, "outcome": "damage (empty sites: 1 N; atoms between sites or sharing one: 1 N and 1 Si)", "farthest_move_of_the_struck_atom_Å": 2.57, "most_kinetic_energy_of_another_atom_eV": 13.4, "stored_energy_eV": 10.12, "fs": 411, "steps": 163, "drift_in_energy_as_percent_of_the_kick": 1.3}, {"kick_eV": 42.8, "outcome": "damage (empty sites: 1 N; atoms between sites or sharing one: 1 N and 1 Si)", "farthest_move_of_the_struck_atom_Å": 2.74, "most_kinetic_energy_of_another_atom_eV": 14.7, "stored_energy_eV": 10.15, "fs": 414, "steps": 170, "drift_in_energy_as_percent_of_the_kick": 0.9}], "course_of_the_weakest_damaging_kick_in_r²SCAN": {"kick_eV": 39.1, "columns": ["fs", "the struck atom's distance from its site, Å", "its kinetic energy, eV", "the cell's potential energy, eV"], "rows": [[3.43, 0.54, 30.78, 7.68], [4.84, 0.74, 22.81, 12.75], [7.18, 0.99, 14.62, 11.91], [11.37, 1.34, 10.73, 15.48], [16.87, 1.75, 7.4, 21.64], [24.65, 2.21, 3.45, 26.66], [36.65, 2.55, 0.49, 28.54], [56.15, 2.44, 0.4, 32.3], [82.54, 1.75, 1.37, 26.57], [123.12, 0.4, 1.49, 21.12], [186.0, 0.79, 0.4, 19.67], [276.76, 0.78, 0.05, 18.82]], "highest_potential_energy": {"eV": 33.2, "as_percent_of_the_kick": 85, "fs": 50.8, "the_struck_atom's_distance_from_its_site_Å": 2.52}, "most_kinetic_energy_of_another_atom": {"element": "N", "eV": 13.38, "fs": 8.9}, "closest_approaches_Å": {"N–N": 1.3, "N–Si": 1.22, "Si–Si": 1.94}, "error_of_the_PAW_files_for_two_free_atoms_that_close_as_percent_of_the_kick": {"N–N": 0.1, "N–Si": 0.0}}, "what_it_leaves_in_r²SCAN": {"kick_eV": 39.1, "the_struck_atom_ends": "between sites, 0.9 Å from its start", "empty_sites": [{"element": "N", "from_the_struck_atom's_site_Å": 1.73}], "atoms_out_of_place": 2, "those_atoms": [{"atom": "another N (number 82)", "moved_Å": 1.26, "nearest_site": "N", "from_that_site_Å": 1.26, "from_the_nearest_empty_site_or_its_periodic_image_Å": 5.4, "neighbours_Å": [["N", 1.64], ["Si", 1.74], ["Si", 1.79]]}, {"atom": "the struck Si (number 0)", "moved_Å": 0.87, "nearest_site": "Si", "from_that_site_Å": 0.87, "from_the_nearest_empty_site_or_its_periodic_image_Å": 2.6, "neighbours_Å": [["N", 1.68], ["N", 1.7], ["N", 1.7], ["N", 1.94], ["Si", 2.52]]}], "atoms_that_took_a_like_atom's_site": 1, "stored_energy_eV": 10.12, "stored_as_percent_of_the_kick": 26}, "energies_by_method": {"about": "Single points in VASP, without spin, on the r²SCAN structures from the kick of 39.1 eV, each less the perfect cell's energy in the same method. They show how far the methods agree on the energies behind the threshold, and aren't thresholds themselves.", "potential_energy_of_its_highest_frame": {"r²SCAN": {"eV": 33.2}, "PBEsol": {"eV": 30.53, "percent_over_r²SCAN": -8.0}, "RPBE": {"eV": 31.25, "percent_over_r²SCAN": -5.9}, "HSE06": {"eV": 33.06, "percent_over_r²SCAN": -0.4}, "with_other_settings": {"r²SCAN on four k-points": {"eV": 33.21, "percent_over_r²SCAN": 0.0}}, "the_methods_agree_on_its_sign": true}, "energy_stored_in_the_relaxed_damage": {"r²SCAN": {"eV": 10.12}, "PBEsol": {"eV": 9.26, "percent_over_r²SCAN": -8.5}, "RPBE": {"eV": 9.4, "percent_over_r²SCAN": -7.1}, "HSE06": {"eV": 10.04, "percent_over_r²SCAN": -0.8}, "with_other_settings": {"r²SCAN on four k-points": {"eV": 10.13, "percent_over_r²SCAN": 0.1}}, "the_methods_agree_on_its_sign": true}, "spin": "In r²SCAN, a start from parallel moments on the atoms around the damage finds no lower state with spin."}, "projectiles_from_r²SCAN's_threshold_for_any_damage": {"about": "The least energy with which each could hand a free atom of this element 37.4 eV, in one head-on collision. These aren't a real ion's thresholds: it loses energy on its way in and pushes on several atoms at once, but in a compound can hand on more by way of another element's atom.", "ions_eV": {"H": 280.0, "He": 85.6, "B": 46.6, "F": 38.8, "Ar": 38.6, "As": 47.1, "Xe": 64.4}, "electron_keV": 355.0}, "structures": {"about": "Lengths are in Å, positions are Cartesian, and atoms are counted from 0.", "primitive_cell": {"symbols": ["Si", "Si", "Si", "Si", "Si", "Si", "N", "N", "N", "N", "N", "N", "N", "N"], "cell": [[7.6021, 0.0, 0.0], [-3.8011, 6.5836, 0.0], [0.0, 0.0, 2.9051]], "positions": [[-1.592, 5.0628, 2.1788], [5.3931, 1.5208, 0.7263], [3.5885, 3.9102, 0.7263], [0.2125, 2.6735, 2.1788], [1.3795, 5.431, 2.1788], [2.4215, 1.1527, 0.7263], [0.0, 4.3891, 2.1788], [3.8011, 2.1945, 0.7263], [2.3935, 0.2036, 2.1788], [1.4075, 6.38, 0.7263], [-2.428, 4.6126, 0.7263], [6.229, 1.9711, 2.1788], [2.7806, 4.409, 2.1788], [1.0204, 2.1746, 0.7263]]}, "struck_atom_of_the_primitive_cell": 0, "supercell_in_primitive_vectors": [[2, 1, 0], [1, -1, 1], [1, 0, -4]], "struck_atom_of_the_supercell": {"number": 0, "starts_at": [-1.592, 5.063, 2.179]}, "supercell_after_the_kick_of_39.1_eV": {"symbols": ["Si", "Si", "Si", "Si", "Si", "Si", "N", "N", "N", "N", "N", "N", "N", "N", "Si", "Si", "Si", "Si", "Si", "Si", "N", "N", "N", "N", "N", "N", "N", "N", "Si", "Si", "Si", "Si", "Si", "Si", "N", "N", "N", "N", "N", "N", "N", "N", "Si", "Si", "Si", "Si", "Si", "Si", "N", "N", "N", "N", "N", "N", "N", "N", "Si", "Si", "Si", "Si", "Si", "Si", "N", "N", "N", "N", "N", "N", "N", "N", "Si", "Si", "Si", "Si", "Si", "Si", "N", "N", "N", "N", "N", "N", "N", "N", "Si", "Si", "Si", "Si", "Si", "Si", "N", "N", "N", "N", "N", "N", "N", "N", "Si", "Si", "Si", "Si", "Si", "Si", "N", "N", "N", "N", "N", "N", "N", "N", "Si", "Si", "Si", "Si", "Si", "Si", "N", "N", "N", "N", "N", "N", "N", "N", "Si", "Si", "Si", "Si", "Si", "Si", "N", "N", "N", "N", "N", "N", "N", "N", "Si", "Si", "Si", "Si", "Si", "Si", "N", "N", "N", "N", "N", "N", "N", "N", "Si", "Si", "Si", "Si", "Si", "Si", "N", "N", "N", "N", "N", "N", "N", "N", "Si", "Si", "Si", "Si", "Si", "Si", "N", "N", "N", "N", "N", "N", "N", "N"], "cell": [[11.4032, 6.5836, 0.0], [11.4032, -6.5836, 2.9051], [7.6021, 0.0, -11.6204]], "positions": [[-1.62, 4.19, 2.18], [5.4, 1.52, 0.73], [3.59, 3.9, 0.72], [0.35, 2.62, 2.18], [1.4, 5.43, 2.17], [2.46, 1.11, 0.72], [0.06, 4.32, 2.18], [3.8, 2.19, 0.72], [2.41, 0.17, 2.18], [1.37, 6.4, 0.74], [-2.45, 4.55, 0.75], [6.22, 1.98, 2.18], [2.78, 4.39, 2.17], [1.02, 2.1, 0.71], [6.01, 5.06, -6.57], [13.0, 1.53, -7.98], [11.2, 3.9, -7.99], [7.79, 2.63, -6.53], [8.97, 5.4, -6.54], [10.06, 1.1, -7.97], [7.59, 4.35, -6.56], [11.4, 2.19, -7.99], [10.01, 0.18, -6.51], [9.01, 6.34, -8.0], [5.15, 4.56, -8.0], [13.82, 2.01, -6.53], [10.38, 4.39, -6.54], [8.62, 2.09, -7.97], [6.01, 5.06, -3.65], [12.99, 1.53, -5.08], [11.2, 3.91, -5.09], [7.81, 2.66, -3.62], [8.98, 5.42, -3.64], [10.02, 1.14, -5.07], [7.6, 4.38, -3.64], [11.39, 2.19, -5.08], [9.99, 0.2, -3.6], [9.0, 6.36, -5.1], [5.18, 4.62, -5.1], [13.83, 1.97, -3.63], [10.39, 4.41, -3.64], [8.61, 2.15, -5.08], [6.01, 5.06, -0.74], [12.99, 1.53, -2.17], [11.2, 3.91, -2.18], [7.82, 2.68, -0.72], [9.0, 5.44, -0.74], [10.02, 1.15, -2.15], [7.61, 4.4, -0.73], [11.4, 2.2, -2.17], [9.99, 0.21, -0.68], [9.02, 6.38, -2.19], [5.18, 4.62, -2.19], [13.83, 1.97, -0.72], [10.39, 4.42, -0.73], [8.62, 2.18, -2.17], [5.99, 5.07, 2.17], [12.99, 1.52, 0.73], [11.18, 3.91, 0.74], [7.81, 2.68, 2.18], [8.94, 5.46, 2.15], [10.02, 1.15, 0.79], [7.58, 4.4, 2.14], [11.4, 2.2, 0.74], [9.98, 0.22, 2.28], [9.03, 6.42, 0.7], [5.17, 4.61, 0.71], [13.84, 1.95, 2.18], [10.35, 4.44, 2.16], [8.62, 2.17, 0.74], [13.63, 5.08, -6.55], [20.57, 1.57, -7.99], [18.78, 4.09, -7.94], [15.41, 2.74, -6.54], [16.68, 5.52, -6.59], [17.64, 1.23, -7.86], [15.24, 4.46, -6.58], [19.01, 2.27, -8.0], [17.89, 4.09, -6.34], [16.37, 6.49, -8.11], [12.77, 4.62, -8.0], [21.44, 1.94, -6.53], [18.38, 5.53, -6.96], [16.19, 2.18, -7.97], [13.62, 5.06, -3.64], [20.63, 1.48, -5.07], [18.83, 3.81, -4.95], [15.42, 2.66, -3.64], [16.59, 5.42, -3.64], [17.62, 1.14, -5.22], [15.21, 4.38, -3.64], [19.04, 2.11, -5.0], [17.57, 0.19, -3.71], [16.58, 6.39, -5.06], [12.79, 4.61, -5.1], [21.46, 1.94, -3.63], [17.99, 4.39, -3.56], [16.21, 2.16, -5.1], [13.62, 5.04, -0.74], [20.6, 1.5, -2.18], [18.8, 3.9, -2.12], [15.42, 2.66, -0.74], [16.59, 5.43, -0.73], [17.63, 1.14, -2.23], [15.21, 4.37, -0.74], [19.01, 2.18, -2.17], [17.61, 0.2, -0.76], [16.62, 6.37, -2.18], [12.78, 4.61, -2.19], [21.44, 1.96, -0.74], [17.99, 4.41, -0.69], [16.22, 2.15, -2.19], [13.64, 5.02, 2.17], [20.6, 1.52, 0.71], [18.81, 3.92, 0.75], [15.42, 2.67, 2.16], [16.58, 5.45, 2.17], [17.63, 1.15, 0.7], [15.23, 4.38, 2.15], [19.01, 2.2, 0.73], [17.59, 0.21, 2.16], [16.61, 6.39, 0.72], [12.78, 4.6, 0.72], [21.43, 1.99, 2.16], [17.99, 4.43, 2.18], [16.23, 2.16, 0.71], [21.18, 5.04, -6.53], [28.15, 1.55, -8.04], [26.33, 3.91, -7.99], [23.01, 2.68, -6.54], [24.14, 5.45, -6.53], [25.19, 1.15, -8.0], [22.79, 4.39, -6.52], [26.57, 2.2, -7.99], [25.14, 0.21, -6.55], [24.2, 6.39, -7.99], [20.48, 4.5, -8.01], [28.95, 2.26, -6.55], [25.55, 4.43, -6.54], [23.82, 2.19, -8.0], [21.21, 5.06, -3.6], [28.1, 1.57, -5.07], [26.32, 3.95, -5.07], [23.02, 2.68, -3.63], [24.16, 5.45, -3.62], [25.2, 1.15, -5.1], [22.8, 4.39, -3.61], [26.54, 2.25, -5.09], [25.16, 0.23, -3.64], [24.2, 6.39, -5.08], [20.38, 4.57, -5.05], [29.0, 1.97, -3.65], [25.58, 4.46, -3.61], [23.82, 2.19, -5.09], [21.22, 5.07, -0.69], [28.19, 1.51, -2.17], [26.4, 3.92, -2.18], [23.02, 2.68, -0.73], [24.18, 5.43, -0.71], [25.22, 1.16, -2.18], [22.81, 4.39, -0.7], [26.6, 2.21, -2.18], [25.19, 0.2, -0.73], [24.2, 6.39, -2.16], [20.39, 4.61, -2.14], [29.03, 1.98, -0.72], [25.59, 4.42, -0.72], [23.83, 2.2, -2.17], [21.22, 5.09, 2.23], [28.2, 1.51, 0.73], [26.4, 3.91, 0.73], [23.02, 2.67, 2.17], [24.18, 5.44, 2.19], [25.23, 1.14, 0.72], [22.81, 4.38, 2.22], [26.61, 2.19, 0.73], [25.22, 0.18, 2.17], [24.2, 6.38, 0.74], [20.39, 4.63, 0.77], [29.04, 1.98, 2.18], [25.58, 4.41, 2.18], [23.83, 2.17, 0.73]]}}, "run_times": ["r²SCAN relaxation of the crystal's own cell in VASP (14 atoms): 129 s on 16 vCPUs (Intel Xeon).", "r²SCAN relaxation in VASP (182 atoms): 429 s on 32 vCPUs (AMD EPYC).", "a leg of a r²SCAN trajectory in VASP, 19 runs (182 atoms): 292 to 3,789 s each on 32 vCPUs (AMD EPYC, Intel Xeon).", "r²SCAN relaxation after a trajectory, in VASP, 2 runs (182 atoms): 768 to 922 s each on 32 vCPUs (AMD EPYC).", "single points in VASP (r²SCAN, PBEsol, RPBE), 3 runs (182 atoms): 240 to 2,126 s each on 32 vCPUs (AMD EPYC, Intel Xeon).", "single point in VASP (r²SCAN), 4 runs (182 atoms): 344 to 552 s each on 32 vCPUs (AMD EPYC, Intel Xeon).", "single points in VASP (r²SCAN, HSE06), 3 runs (182 atoms): 1,222 to 1,436 s each on 32 vCPUs (AMD EPYC, Intel Xeon).", "r²SCAN single point in VASP, with Bader's charges by critic2 (182 atoms): 214 s on 32 vCPUs (AMD EPYC)."]}